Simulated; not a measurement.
{"formula": "La3ZnO", "space_group": "Imma", "property": "electric field gradients and quadrupole couplings", "method": {"name": "r²SCAN+rVV10", "program": "dft", "known_error": "In our tests on 74 crystals, 83 quadrupole couplings of various elements lay typically 10% from the measured ones, and within 25% four times in five, though small ones can be far off."}, "notes": ["The gradients are for atoms at rest. Vzz is the tensor's principal value of largest size. A coupling is the size of eQVzz/h, for the isotope's tabulated quadrupole moment Q (Stone, IAEA, INDC(NDS)-0833, 2021). A site's number counts its element's sites in the structure's order."], "caution": "Some of these results are doubtful; see the notes after them.", "structure": {"cell": {"a": 7.172, "b": 9.995, "c": 6.932}, "sites": [["La", "4e", 0, 0.25, 0.072], ["La", "8g", 0.25, 0.5342, 0.25], ["Zn", "4e", 0, 0.25, 0.513], ["O", "4a", 0, 0, 0]], "relaxed_in": "r²SCAN+rVV10", "starting_structure": "a calculated one from the Alexandria database"}, "values": {"sites": {"La1": {"Vzz_1e21_V_per_m2": -10.0, "asymmetry": 0.27, "Vzz_axis": "along b (towards a neighbouring O)", "isotope": "139La", "quadrupole_coupling_size_MHz": 49.9, "highest_NQR_line_MHz": 10.6}, "La2": {"Vzz_1e21_V_per_m2": -13.5, "asymmetry": 0.26, "Vzz_axis": "towards a neighbouring O", "isotope": "139La", "quadrupole_coupling_size_MHz": 67.4, "highest_NQR_line_MHz": 14.4}, "Zn": {"Vzz_1e21_V_per_m2": 1.22, "asymmetry": 0.56, "isotope": "67Zn", "quadrupole_coupling_size_MHz": 3.59, "highest_NQR_line_MHz": 1.02}, "O": {"Vzz_1e21_V_per_m2": 0.54, "asymmetry": 0.48, "isotope": "17O", "quadrupole_coupling_size_MHz": 0.335, "highest_NQR_line_MHz": 0.097}}}, "ground_state": {"method": "r²SCAN+rVV10", "program": "dft", "energy_above_hull_meV_per_atom": 14, "magnetic_order": "none"}, "notes_on_the_results": {"notes": ["At Zn and O, a coarser mesh of k-points may change the gradient by up to a quarter, or by 0.04 × 10²¹ V/m² where it is small."]}, "run_times": {"this_property": ["r²SCAN+rVV10 single point with electric field gradients, 2 runs (10 atoms): 19 s (9×9×9 k-mesh) and 27 s (12×12×12 k-mesh) on 16 vCPUs (AMD EPYC)."]}}